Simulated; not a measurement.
{"subject": "Diffusion of one Co adatom at a B step (with a triangular microfacet) of Co(0001)", "series": ["Adatoms at a B step (with a triangular microfacet) of Co(0001), in which the adatom changes", "Co adatoms at a B step (with a triangular microfacet) of metals' close-packed faces, in which the substrate's metal changes", "Metals' own adatoms at a B step (with a triangular microfacet) of metals' close-packed faces, in which the metal changes"], "substrate": "The cell has Co₁₀₈ and one adatom, in 7.55 × 17.90 Å at 90°, and is 24.6 Å high. It was cut from the hcp crystal (a = 2.516 Å in RPBE, and r²SCAN+rVV10's c/a of 1.626), with close-packed rows along x, and its lowest 54 atoms are held. The slab is the vicinal (1 0 -1 8) face, whose straight steps have no kinks and lie only four or five rows apart. In RPBE the slab's moments of over 0.3 μB are all parallel. The clean slab was relaxed in each semilocal method, also from one random shake, which found nothing lower by over 0.02 eV. No other reconstruction was tried, whatever the real face does.", "method": {"RPBE": "Plane-wave PAW in the DFT code, with a cutoff of 420 eV (the middle of a smooth one), 4 × 2 k-points shifted off Γ, Gaussian smearing of 0.15 eV extrapolated to zero, and a dipole correction. Spin is collinear, with a free moment. Each site and saddle is converged to 0.03 eV/Å on DFT's own forces, and each saddle's DFT curvature along its path is negative or nearly zero, unless a doubt says otherwise. Forces had an SCF tolerance of 1e-6 eV an atom, which is looser than the default. Each energy had the default, and the program's search for lower electronic states. In a magnetic slab that search keeps the order of the slab's moments.", "r²SCAN+rVV10": "Converged in the same way at its own lattice constant (-2.1%), with a cutoff of 510 eV. Its points began at RPBE's, and it had no search of its own for other sites or paths.", "search": "The learned potential PET-OMat-S v1.0.0, corrected to this case's 38 RPBE points, proposed the structures. From 16 unlike places it found 8 sites and traced 6 paths between sites, and 3 exchanges with one surface atom, of which DFT followed the lowest if it came within about 0.6 eV of the hops. Every energy here is DFT's, but which sites a saddle joins, and the stability of each point in other directions, rest on that corrected potential.", "left_out": "The energies have no zero-point or thermal part, and no spin–orbit coupling. The cell is neutral, and the surface has no defects but those named."}, "known_errors": ["Against 5 measured barriers along steps, r²SCAN+rVV10's median error is 35% (0.27 eV), and against 10 measured Ehrlich–Schwoebel barriers it is 0.15 eV (120% of their mean size), with 0.68 eV the worst. PBEsol's are 39% and 136%, and RPBE's 30% and 98%. Always guessing the median measured value would err by 18% and 0.05 eV (44%), so both miss our marks. It was noticed afterwards that one measured descent probably counts from a trap at the step's brink. Counted so, r²SCAN+rVV10's median error falls to 0.10 eV (85%), which still misses. Real steps have kinks, at which descent can be easier. On flat faces, mostly of metals, r²SCAN+rVV10's barriers have a median error of 26% against 87 measurements, which misses our mark of 20%.", "Against 26 measured adsorption energies of metal atoms, nearly all on metals, r²SCAN+rVV10's median error is 26% (0.53 eV; always guessing the measured median gives 15%), and it binds too strongly in 21. That misses our mark of 10%.", "A harder search from other starts, begun on another potential, was made for 7 random cases of this sort (1 slower one had not ended, and may do worse). It changed none of 27 barriers by over 0.03 eV, and 1 more had a value in only one of the searches. Rearranged structures are only met by chance, and it met one over 0.1 eV below the usual search's lowest in none of those cases.", "In 4 random cases at steps, one more layer with a finer k-mesh and more vacuum changed barriers by a mean of 0.02 eV (4% of their mean size) and at most 0.05 eV, and adsorption energies by a mean of 0.01 eV (1% or less of their mean size) and at most 0.01 eV. It changed one case's Ehrlich–Schwoebel barriers by more, from +0.09 to -0.06 eV by a hop, and from -0.07 to -0.16 by exchange. Wider terraces weren't tried. "], "meanings": "An adsorption energy is from the clean slab and the free atom, and is negative where the atom binds. The terrace's hop runs along the step, between the first and second rows behind the edge's own. A barrier for descending counts from the lowest site at the brink, or from the terrace's if the brink has none. An Ehrlich–Schwoebel barrier is the descent's saddle less that of the terrace's hop. In an exchange the adatom takes the place of an atom of the edge, and pushes it out to the step's foot. Exchange on the terrace and along the foot isn't covered, though on some (100) faces it is the terrace's easier move.", "energies_eV": {"barrier for hopping on the terrace": {"RPBE": 0.105, "r²SCAN+rVV10": 0.034}, "barrier for hopping along the step's foot": {"RPBE": 0.331, "r²SCAN+rVV10": 0.291}, "barrier for descending by a hop": {"RPBE": 0.757, "r²SCAN+rVV10": 0.846}, "Ehrlich–Schwoebel barrier, by a hop": {"RPBE": 0.685, "r²SCAN+rVV10": 0.843}, "barrier for descending by exchange": {"RPBE": 0.287, "r²SCAN+rVV10": 0.127}, "Ehrlich–Schwoebel barrier, by exchange": {"RPBE": 0.215, "r²SCAN+rVV10": 0.124}, "energy at the step's foot, from the terrace": {"RPBE": -0.54, "r²SCAN+rVV10": -0.645}, "adsorption energy at the step's foot": {"RPBE": -3.946, "r²SCAN+rVV10": -4.59}}, "rates_per_second": {"about": "At 25, 100, 250 and 400 °C, for crossing one copy of that saddle from the site that its barrier counts from, by transition-state theory with no tunnelling or recrossing. Every method takes RPBE's prefactors, which treat the adatom alone, on a held slab, as a quantum harmonic oscillator. The prefactors haven't been checked against measurements, and an error of 0.1 eV in a barrier changes a rate 49-fold at 25 °C and 5.6-fold at 400 °C.", "hopping on the terrace": {"prefactor": "2.5e12, 2.5e12, 2.5e12, 2.5e12 (from vibrations of 3.1, 3.3 and 6.7 THz at the site, and 4.1 and 6.7 THz across the saddle)", "RPBE": "4.2e10, 9.5e10, 2.4e11, 4.1e11", "r²SCAN+rVV10": "6.6e11, 8.7e11, 1.2e12, 1.4e12"}, "hopping along the step's foot": {"prefactor": "2.2e12, 2.2e12, 2.2e12, 2.2e12 (from vibrations of 2.9, 4.4 and 5.8 THz at the site, and 5.6 and 5.8 THz across the saddle)", "RPBE": "5.6e6, 7.5e7, 1.4e9, 7.4e9", "r²SCAN+rVV10": "2.7e7, 2.6e8, 3.5e9, 1.5e10"}, "descending by a hop": {"prefactor": "3.1e12, 3.1e12, 3.1e12, 3.1e12 (from vibrations of 3.1, 3.2 and 6.7 THz at the site, and 3.6 and 6.0 THz across the saddle)", "RPBE": "5.0e-1, 1.9e2, 1.6e5, 6.7e6", "r²SCAN+rVV10": "1.6e-2, 1.2e1, 2.2e4, 1.4e6"}, "descending by exchange": {"prefactor": "2.5e12, 2.5e12, 2.5e12, 2.5e12 (assumed to be that for hopping on the terrace, so these rates may be tenfold off or more)", "note": "The barrier is under 3 kT from 250 °C in r²SCAN+rVV10. The motion is then no longer by separate hops, and the rate is only a scale.", "RPBE": "3.5e7, 3.3e8, 4.3e9, 1.8e10", "r²SCAN+rVV10": "1.8e10, 4.8e10, 1.5e11, 2.8e11"}}, "sites_and_saddles_in_RPBE": {"terrace site": {"nearest_neighbours_A": "1 Co at 2.27, 2 Co at 2.28", "distance_beyond_the_edge's_row_A": -3.56, "height_over_the_edge's_row_A": 1.82, "most_displaced_atom_of_the_slab": "Co, by 0.07 Å", "adatom's_Bader_charge_e": 0.05, "adatom's_Hirshfeld_moment_muB_along_the_top_layer's": 2.18, "change_in_the_work_function_eV": -0.25, "atoms_around_the_adatom_A": "Co 0.00 0.00 0.00; Co 0.00 1.84 -1.33; Co -1.30 -0.35 -1.84; Co 1.30 -0.35 -1.84; Co -2.51 1.78 -1.35; Co 2.51 1.78 -1.35; Co 0.00 -2.43 -2.32; Co 0.00 0.84 -3.61"}, "saddle on the terrace": {"energy_over_the_terrace_site_eV": 0.105, "nearest_neighbours_A": "2 Co at 2.23, 1 Co at 2.56", "distance_beyond_the_edge's_row_A": -3.13, "height_over_the_edge's_row_A": 1.82, "most_displaced_atom_of_the_slab": "Co, by 0.13 Å", "adatom's_Bader_charge_e": 0.05, "adatom's_Hirshfeld_moment_muB_along_the_top_layer's": 2.2, "change_in_the_work_function_eV": -0.26, "adatom's_rough_share_of_the_motion_along_the_path": 0.94, "atoms_around_the_adatom_A": "Co 0.00 0.00 0.00; Co -0.82 1.46 -1.47; Co 0.55 -0.81 -2.01; Co 1.71 1.32 -1.37; Co -1.98 -0.73 -1.89; Co 0.49 3.48 -1.07; Co 3.04 -0.74 -1.96; Co -0.76 0.42 -3.72; Co -0.74 -2.86 -2.45; Co -3.30 1.38 -1.47; Co 1.77 0.43 -3.72; Co 0.50 2.56 -3.24; Co 1.78 -2.87 -2.47; Co -2.04 3.50 -1.06"}, "site at the brink": {"energy_over_the_terrace_site_eV": 0.034, "nearest_neighbours_A": "3 Co at 2.28", "distance_beyond_the_edge's_row_A": -1.33, "height_over_the_edge's_row_A": 1.79, "most_displaced_atom_of_the_slab": "Co, by 0.07 Å", "adatom's_Bader_charge_e": 0.02, "adatom's_Hirshfeld_moment_muB_along_the_top_layer's": 2.16, "change_in_the_work_function_eV": -0.23, "atoms_around_the_adatom_A": "Co 0.00 0.00 0.00; Co -1.30 -0.41 -1.83; Co 1.30 -0.41 -1.83; Co 0.00 1.78 -1.43; Co 2.51 1.70 -1.42; Co -2.52 1.69 -1.42; Co 0.00 -2.49 -2.33; Co 0.00 0.79 -3.61"}, "saddle of the descent by a hop": {"energy_over_the_terrace_site_eV": 0.791, "nearest_neighbours_A": "2 Co at 2.23", "distance_beyond_the_edge's_row_A": 0.93, "height_over_the_edge's_row_A": 1.59, "most_displaced_atom_of_the_slab": "Co, by 0.06 Å", "adatom's_Bader_charge_e": 0.06, "adatom's_Hirshfeld_moment_muB_along_the_top_layer's": 2.25, "change_in_the_work_function_eV": -0.2, "adatom's_rough_share_of_the_motion_along_the_path": 0.95, "atoms_around_the_adatom_A": "Co 0.00 0.00 0.00; Co 1.31 -0.55 -1.72; Co -1.31 -0.55 -1.72; Co 0.00 -2.61 -2.17; Co 0.00 0.70 -3.40; Co 3.77 -0.53 -1.74"}, "saddle of the descent by exchange": {"energy_over_the_terrace_site_eV": 0.321, "nearest_neighbours_A": "1 Co at 2.25, 1 Co at 2.30, 1 Co at 2.31", "distance_beyond_the_edge's_row_A": -0.82, "height_over_the_edge's_row_A": 1.47, "most_displaced_atom_of_the_slab": "Co, by 0.79 Å", "adatom's_Bader_charge_e": -0.02, "adatom's_Hirshfeld_moment_muB_along_the_top_layer's": 2.12, "change_in_the_work_function_eV": -0.16, "adatom's_rough_share_of_the_motion_along_the_path": 0.3, "atoms_around_the_adatom_A": "Co 0.00 0.00 0.00; Co -0.02 1.92 -1.16; Co 1.27 -0.99 -1.64; Co -1.29 -0.98 -1.64; Co 2.45 1.11 -1.22; Co -2.49 1.12 -1.22; Co -0.01 0.26 -3.35; Co -0.01 -3.07 -2.16; Co 1.29 2.38 -3.00; Co -1.32 2.38 -3.01"}, "site at the step's foot": {"energy_over_the_terrace_site_eV": -0.54, "nearest_neighbours_A": "1 Co at 2.34, 2 Co at 2.38, 2 Co at 2.47", "distance_beyond_the_edge's_row_A": 2.16, "height_over_the_edge's_row_A": -0.09, "most_displaced_atom_of_the_slab": "Co, by 0.09 Å", "adatom's_Bader_charge_e": 0.03, "adatom's_Hirshfeld_moment_muB_along_the_top_layer's": 2.06, "change_in_the_work_function_eV": -0.06, "atoms_around_the_adatom_A": "Co 0.00 0.00 0.00; Co 0.01 -0.92 -2.15; Co -1.28 1.22 -1.60; Co 1.29 1.22 -1.59; Co -1.26 -2.09 -0.39; Co 1.27 -2.08 -0.38; Co -2.51 -0.87 -2.04; Co 2.53 -0.88 -2.04; Co 0.00 3.32 -1.15; Co 0.01 0.97 -3.72; Co -1.26 -3.04 -2.59; Co 1.27 -3.04 -2.59"}, "saddle along the step's foot": {"energy_over_the_terrace_site_eV": -0.209, "nearest_neighbours_A": "1 Co at 2.23, 1 Co at 2.25, 2 Co at 2.50", "distance_beyond_the_edge's_row_A": 2.05, "height_over_the_edge's_row_A": -0.04, "most_displaced_atom_of_the_slab": "Co, by 0.19 Å", "adatom's_Bader_charge_e": 0.09, "adatom's_Hirshfeld_moment_muB_along_the_top_layer's": 2.06, "change_in_the_work_function_eV": -0.07, "adatom's_rough_share_of_the_motion_along_the_path": 0.91, "atoms_around_the_adatom_A": "Co 0.00 0.00 0.00; Co 0.00 -2.19 -0.42; Co 0.00 1.44 -1.73; Co -1.25 -0.75 -2.04; Co 1.25 -0.75 -2.04; Co 2.51 -1.98 -0.39; Co -2.51 -1.98 -0.39; Co 2.51 1.35 -1.62; Co -2.51 1.35 -1.62; Co -1.26 3.48 -1.20; Co 1.26 3.48 -1.20; Co 0.00 -2.94 -2.64; Co 1.27 1.08 -3.76; Co -1.27 1.08 -3.76"}}, "clean_surface": {"work_function_eV": {"RPBE": 4.44, "r²SCAN+rVV10": 4.71}, "largest_Hirshfeld_moment_of_an_atom_muB": {"RPBE": 1.9, "r²SCAN+rVV10": 2.01}}, "free_atom": {"moment_muB": {"RPBE": 3.0, "r²SCAN+rVV10": 3.0}}, "run_times": ["r²SCAN+rVV10 relaxation of a bulk metal in the DFT code (2 atoms): 14 s on 8 vCPUs (AMD EPYC).", "r²SCAN+rVV10 relaxation of a clean slab (108 atoms): 947 s on 16 vCPUs (AMD EPYC).", "RPBE relaxation of a bulk metal in the DFT code (2 atoms): 13 s on 8 vCPUs (AMD EPYC).", "RPBE relaxation of a clean slab, 2 runs (108 atoms): 73 to 461 s each on 16 vCPUs (AMD EPYC).", "search for sites and paths on the learned potential PET-OMat-S v1.0.0 (109 atoms): 243 s on 8 vCPUs (AMD EPYC).", "RPBE single points that steer the search in the DFT code, 7 runs (109 atoms): 95 to 250 s each on 16 vCPUs (AMD EPYC).", "search for sites and paths on the learned potential PET-OMat-S v1.0.0, corrected to the DFT points so far, 4 runs (109 atoms): 243 to 317 s each on 8 vCPUs (AMD EPYC).", "RPBE points that settle a minimum, and its search for lower states, in the DFT code, 4 runs (109 atoms): 270 to 397 s each on 16 vCPUs (AMD EPYC).", "RPBE points that settle a saddle, and its search for lower states, in the DFT code, 5 runs (109 atoms): 442 to 871 s each on 16 vCPUs (AMD EPYC).", "RPBE single point of a clean slab, with the search for lower states, in the DFT code (108 atoms): 435 s on 16 vCPUs (AMD EPYC).", "RPBE states of a free atom in the DFT code (1 atoms): 30 s on 8 vCPUs (AMD EPYC).", "RPBE single points for the adatom's vibrations in the DFT code, 6 runs (109 atoms): 486 to 826 s each on 16 vCPUs (AMD EPYC).", "r²SCAN+rVV10 single point of a clean slab, with the search for lower states, in the DFT code (108 atoms): 1,013 s on 16 vCPUs (AMD EPYC).", "r²SCAN+rVV10 states of a free atom in the DFT code (1 atoms): 152 s on 8 vCPUs (AMD EPYC).", "r²SCAN+rVV10 points that settle a minimum, and its search for lower states, in the DFT code, 3 runs (109 atoms): 447 to 526 s each on 32 vCPUs (AMD EPYC).", "r²SCAN+rVV10 points that settle a saddle, and its search for lower states, in the DFT code, 4 runs (109 atoms): 791 to 1,252 s each on 32 vCPUs (AMD EPYC, Intel Xeon)."]}